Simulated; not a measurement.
{"subject": "SnO₂ with Ge on 6.25% of the Sn sites (1.7×10²¹ cm⁻³)", "series": ["Dopants on 6.25% of the Sn sites of SnO₂ (1.7×10²¹ cm⁻³)", "Ge on Sn in SnO₂"], "host": {"name": "SnO₂", "space_group": "P4_2/mnm", "conventional_vectors_ang": {"a": [4.759, 0.0, 0.0], "b": [0.0, 4.759, 0.0], "c": [0.0, 0.0, 3.201]}, "about": "Its lattice was relaxed beforehand in our DFT code, with r²SCAN.", "conduction_edge_at": "Γ", "valence_edge_at": "Γ"}, "cell": {"about": "One neutral dopant in a periodic cell with the undoped lattice, so the dopants form an ordered array, all of them substitutional, with no pairs, clusters or compensating defects. It doesn't show whether so much can be dissolved, or how much of it would be active in a real sample. In particular, one neutral dopant can't form a negative DX centre by taking another's electron.", "formula": "Sn15O32Ge", "nearest_dopants_apart_ang": 9.3, "vectors_ang": [[4.759, 4.759, 6.402], [-4.759, 4.759, -6.402], [-4.759, -4.759, 6.402]]}, "structure": {"method": "r²SCAN in VASP 6.6.1 (our patched build), on a k-mesh of 3×3×3, through Γ, with our own optimiser. PBEsol first relaxed 6 starts with no symmetry in a cell of 72 atoms: the dopant on its site, with its neighbours moved out or in, with a bond broken in either of two ways, and shaken. r²SCAN then relaxed the lowest few there, each with the symmetry that it nearly had, and the best once more with no symmetry and a bond stretched. The lowest, and up to three others that might be lower at this concentration, were then relaxed in this cell. A form with less symmetry is taken only if it's lower by about 0.03 eV. In r²SCAN, a dopant whose valence differs from the replaced atom's began with a moment, and unless one is given lost it, or was lower without it. A hybrid's own relaxation, which wasn't run, might trap a carrier that this leaves free.", "site": "Sn site, beside 6 O", "point_group": "mmm", "keeps_the_site's_symmetry": true, "dopant's_move_ang": 0.0, "bonds_ang": ["O 1.946", "O 1.946", "O 1.946", "O 1.946", "O 1.946", "O 1.946"], "the_replaced_atom's_bonds_ang": ["O 2.058", "O 2.058", "O 2.067", "O 2.067", "O 2.067", "O 2.067"], "atoms_near_the_dopant_ang": ["Ge 0.000 0.000 0.000", "O 1.376 1.376 0.000", "O -0.889 0.889 1.486", "O 0.889 -0.889 -1.486", "O -1.376 -1.376 0.000", "O 0.889 -0.889 1.486", "O -0.889 0.889 -1.486", "Sn 0.000 0.000 3.162", "Sn 0.000 0.000 -3.162", "O -3.330 1.474 0.000", "O -1.474 3.330 0.000", "O 1.474 -3.330 0.000", "O 3.330 -1.474 0.000", "Sn 2.344 2.344 1.592", "Sn -2.344 -2.344 -1.592", "Sn -2.344 -2.344 1.592", "Sn 2.344 2.344 -1.592", "Sn -2.366 2.366 1.588", "Sn 2.366 -2.366 -1.588", "Sn 2.366 -2.366 1.588", "Sn -2.366 2.366 -1.588", "O 1.455 1.455 3.215", "O -1.455 -1.455 -3.215", "O 1.455 1.455 -3.215", "O -1.455 -1.455 3.215"]}, "lattice_strain": {"method": "r²SCAN in VASP 6.6.1 (our patched build): the doped cell's stress, less the undoped cell's and corrected for the plane waves' cutoff and the forces left on its atoms, over the host's stiffness. This is the strain that would free the cell, to first order, averaged over the dopant's orientations. It includes the free carriers' own effect. The bands below are at the undoped lattice, and the gap's further change is the undoped host's under this strain, in r²SCAN.", "known_error": "Against measured lattices, for 17 dopants in Si, Ge, diamond, GaAs, GaSb and two oxides, the median error in the strain over the dopants' density was 0.25 Å³, or 9%, with every sign right, which passed our check. In those oxides, Nb's in SrTiO₃ was 1% too large, and Sn's in In₂O₃ 37% too small. It has no layered host.", "mean_linear_strain_percent": -0.488, "by_axis_percent": {"across c": -0.43, "along c": -0.603}, "linear_strain_over_the_dopants'_density_ang3": -2.83, "gap's_further_change_eV": 0.174}, "bands": {"method": "Each method is a self-consistent run in VASP 6.6.1 (our patched build) on the structure above, with a Gaussian smearing of 0.08 eV and no spin–orbit coupling. Our own script unfolds its orbitals by projecting them on the host's Bloch states. A doped cell's band edge is where most of the weight of the host's edge state has gone, so the dopant's own states may lie in the gap beyond it. Where the dopant splits degenerate states, an edge or valley is the mean of those that fold onto one k-point of the cell. Changes are from the same cell with no dopant, and an edge's own shift is against the mean potential at the cores of the host's atoms beyond the dopant's neighbours. A share on an atom is that of the weight within all the atoms' spheres. Carriers count as free where over half of their orbital (or 35%, if that gives a whole number of them) lies on the host's few states nearest the edge, or nearly all on its nearest dozen, and the edge itself holds some. Two filled orbitals that share one such state evenly count as one. The plane waves reach 430 eV, with the PAW files Ge_d_GW, O_GW and Sn_d. The array folds host states near the conduction edge onto each other, and the dopant's self-consistent potential mixes them. The scattering potential is the root-mean-square matrix element between those that first become nearly level, about 1.90 eV from the edge and 0.82 Å⁻¹ apart, times the cell's volume. Where a second band is nearly level at the same wavevector, the mean includes the element with it too, which may be zero by symmetry. In the Born approximation the rate of scattering between them goes as its square. It isn't a mobility, and says nothing of scattering between other states. It's left out where the dopant mixes them strongly with further levels.", "known_error": "For 11 isovalent dopants in tetrahedral hosts and In₂O₃, HSE06's change of gap, with the lattice free, always had the measured sign, and a median error of 0.02 eV, or 18% (15 to 34% in the meta-GGAs). It missed our check on the differences between one host's dopants. In our tests on F in ZnO and Al in Si, a cutoff of 620 eV with finer grids moved the meta-GGAs' change of gap, Fermi level and mass by at most 1%. For Al in 54 atoms of Si, a finer k-mesh moved HSE06's by 3%, 1% and under 1%. The array's shape matters. For 147 dopants in two shapes of cell, scaled to one concentration, r²SCAN's change of gap differed by a median of 0.012 eV (28% of it), and for one in ten by over 0.04 eV, or more than its own size.", "HSE06, a screened hybrid": {"k_mesh": "2×2×2, shifted off Γ", "spin": "It was run without spin.", "outcome": "It gives no free carriers.", "undoped_gap_eV": 2.827, "gap_change_eV": -0.196, "conduction_edge": {"shift_eV": -0.116, "weight_kept_percent": 99, "on_the_dopant_percent": 4.3}, "valence_edge": {"shift_eV": 0.08, "weight_kept_percent": 97, "on_the_dopant_percent": 0.0}, "gap_between_the_cell's_filled_and_empty_bands_at_the_k_points_run_eV": 2.631, "conduction_band_at_the_level_that_one_electron_for_each_dopant_would_reach": {"slope_over_the_undoped_band's": 1.0, "with_only_the_seven_nearest_put_down_to_the_array": 1.0, "with_the_array's_own_slowing": 1.0, "weight_kept_percent": 99, "on_the_dopant_percent": 3.7, "mostly_in_its_shell": "s", "on_the_replaced_atom_when_undoped_percent": 3.3}, "scattering_potential_for_electrons_eV_ang3": 5.0}, "r²SCAN, a meta-GGA": {"k_mesh": "5×5×5, through Γ", "spin": "It was run without spin.", "outcome": "It gives no free carriers.", "undoped_gap_eV": 1.787, "gap_change_eV": -0.2, "conduction_edge": {"shift_eV": -0.121, "weight_kept_percent": 99, "on_the_dopant_percent": 4.5}, "valence_edge": {"shift_eV": 0.079, "weight_kept_percent": 97, "on_the_dopant_percent": 0.0}, "gap_between_the_cell's_filled_and_empty_bands_at_the_k_points_run_eV": 1.587, "conduction_band_at_the_level_that_one_electron_for_each_dopant_would_reach": {"slope_over_the_undoped_band's": 1.0, "with_only_the_seven_nearest_put_down_to_the_array": 1.0, "with_the_array's_own_slowing": 1.0, "weight_kept_percent": 98, "on_the_dopant_percent": 3.9, "mostly_in_its_shell": "s", "on_the_replaced_atom_when_undoped_percent": 3.2}, "scattering_potential_for_electrons_eV_ang3": 9.0}, "TASK, a meta-GGA made for band gaps": {"k_mesh": "5×5×5, through Γ", "spin": "It was run without spin.", "outcome": "It gives no free carriers.", "undoped_gap_eV": 2.658, "gap_change_eV": -0.214, "conduction_edge": {"shift_eV": -0.126, "weight_kept_percent": 99, "on_the_dopant_percent": 4.6}, "valence_edge": {"shift_eV": 0.088, "weight_kept_percent": 97, "on_the_dopant_percent": 0.0}, "gap_between_the_cell's_filled_and_empty_bands_at_the_k_points_run_eV": 2.443, "conduction_band_at_the_level_that_one_electron_for_each_dopant_would_reach": {"slope_over_the_undoped_band's": 1.0, "with_only_the_seven_nearest_put_down_to_the_array": 1.0, "with_the_array's_own_slowing": 1.0, "weight_kept_percent": 98, "on_the_dopant_percent": 4.0, "mostly_in_its_shell": "s", "on_the_replaced_atom_when_undoped_percent": 3.3}, "scattering_potential_for_electrons_eV_ang3": 5.0}, "LAK, a meta-GGA made for gaps and bonding": {"k_mesh": "5×5×5, through Γ", "spin": "It was run without spin.", "outcome": "It gives no free carriers.", "undoped_gap_eV": 2.191, "gap_change_eV": -0.213, "conduction_edge": {"shift_eV": -0.13, "weight_kept_percent": 99, "on_the_dopant_percent": 4.5}, "valence_edge": {"shift_eV": 0.083, "weight_kept_percent": 97, "on_the_dopant_percent": 0.0}, "gap_between_the_cell's_filled_and_empty_bands_at_the_k_points_run_eV": 1.978, "conduction_band_at_the_level_that_one_electron_for_each_dopant_would_reach": {"slope_over_the_undoped_band's": 1.0, "with_only_the_seven_nearest_put_down_to_the_array": 1.0, "with_the_array's_own_slowing": 1.0, "weight_kept_percent": 98, "on_the_dopant_percent": 4.0, "mostly_in_its_shell": "s", "on_the_replaced_atom_when_undoped_percent": 3.4}, "scattering_potential_for_electrons_eV_ang3": 10.0}, "agreement": "The methods agree on the number of free carriers. At the undoped lattice the gap narrows in HSE06, r²SCAN, TASK and LAK."}, "run_times": ["PBEsol relaxation of a doped cell in VASP, 6 runs (72 atoms): 333 to 668 s each on 8 vCPUs (AMD EPYC, Intel Xeon).", "r²SCAN relaxation of a doped cell in VASP, 3 runs (72 atoms): 995 to 2,433 s each on 32 vCPUs (AMD EPYC, Intel Xeon).", "r²SCAN relaxation of a doped cell in VASP (48 atoms): 894 s on 16 vCPUs (AMD EPYC).", "r²SCAN stress of the doped cell in VASP (48 atoms): 803 s on 32 vCPUs (AMD EPYC).", "r²SCAN stress of the undoped cell in VASP (48 atoms): 475 s on 32 vCPUs (AMD EPYC).", "r²SCAN bands of the doped cell in VASP (48 atoms): 431 s on 32 vCPUs (AMD EPYC).", "r²SCAN bands of the undoped cell in VASP (48 atoms): 468 s on 32 vCPUs (AMD EPYC).", "TASK bands of the doped cell in VASP (48 atoms): 831 s on 32 vCPUs (AMD EPYC).", "TASK bands of the undoped cell in VASP (48 atoms): 448 s on 32 vCPUs (AMD EPYC).", "LAK bands of the doped cell in VASP (48 atoms): 811 s on 32 vCPUs (Intel Xeon).", "LAK bands of the undoped cell in VASP (48 atoms): 436 s on 32 vCPUs (AMD EPYC).", "HSE06 bands of the doped cell in VASP (48 atoms): 3,102 s on 32 vCPUs (AMD EPYC).", "HSE06 bands of the undoped cell in VASP (48 atoms): 1,456 s on 32 vCPUs (Intel Xeon)."]}